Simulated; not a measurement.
{"formula": "Hf2Mn3Al", "space_group": "R-3m", "property": "orbital make-up of the electronic states", "method": {"name": "r²SCAN, with Löwdin's projections of the states", "program": "our DFT code", "known_error": "In our tests on 61 crystals, our DFT code and VASP agreed within 0.05 eV on a centre and 1 point on a share nine times in ten, but another choice of orbitals often changes a share by 10 to 60% of itself, and typically moves a centre by 0.1 eV, or by 0.3 for an early metal's d and 0.7 for a metal's p."}, "notes": ["Our DFT code projects the states on free atoms' orbitals, made orthogonal by Löwdin's method, and our own script averages over energy, so counts and shares are approximate.", "A shell's centre is the mean energy of the middle 80% of its filled states, over all its element's atoms, and its marks are the means around their 10% and 90% points. Its count includes its share of the bonds, so a formally empty shell has one too.", "Energies are from the Fermi level, and states are counted down to −12 eV, or −17 for Hf 5d and Al 3p. A shell may have gaps between its marks, so its centre is a mean and needn't be a level. Weight in a distant band can pull a mark far out, and the centre too.", "Densities of states are of both spins, and are converged to about 5%, except beside narrow peaks and in dips. Those at the Fermi level are averaged over about 0.1 eV, so beside a steep edge they take in its tail.", "The rest of the states lies in shells that aren't named, such as most elements' outer s, or in no orbital, as between the atoms. Most metals' empty p shells aren't projected on, so their neighbours' counts and shares take in part of that weight.", "These states are calculated without spin–orbit coupling, which would split Hf 5d.", "The remaining notes are on the crystal's structure and ground state.", "r²SCAN can give a metal moments that are too large, or that the real one lacks, and can choose the wrong order.", "r²SCAN's large moments on Mn made several metals' volumes over 5% too large in our tests."], "caution": "The crystal's structure or ground state is in some doubt; see the notes after the results.", "structure": {"cell": {"a": 5.161, "c": 12.721}, "sites": [["Hf", "6c", 0, 0, 0.379], ["Mn", "9d", 0.5, 0, 0.5], ["Al", "3a", 0, 0, 0]], "relaxed_in": "r²SCAN", "starting_structure": "a calculated one from the Alexandria database"}, "values": {"filled_shells": {"Hf 5d": {"electrons_per_atom": 3.2, "centre_eV": -1.72, "lower_mark_eV": -4.4, "upper_mark_eV": -0.3}, "Mn 3d": {"electrons_per_atom": 5.6, "centre_eV": -2.73, "lower_mark_eV": -4.0, "upper_mark_eV": -0.8}, "Al 3p": {"electrons_per_atom": 2.7, "centre_eV": -3.03, "lower_mark_eV": -5.3, "upper_mark_eV": -0.8}}, "states_at_the_fermi_level_per_eV_per_atom": 0.78, "mean_states_per_eV_per_atom_in_ranges_from_the_fermi_level": {"−1.5 to 0 eV": 0.92, "−0.3 to 0 eV": 0.89, "0 to 0.3 eV": 0.66, "0 to 1.5 eV": 0.98}, "shares_at_the_fermi_level_percent": {"Hf 5d": 45, "Mn 3d": 37, "Al 3p": 5, "the rest": 13}, "states_at_the_fermi_level_per_eV_per_atom_of_its_element": {"Hf 5d": 1.06, "Mn 3d": 0.58, "Al 3p": 0.23}}, "ground_state": {"method": "r²SCAN", "program": "our DFT code", "energy_above_hull_meV_per_atom": 14, "magnetic_order": "antiferromagnetic"}, "notes_on_the_results": {"notes": ["Within 1.5 eV of the Fermi level the density of states, per eV and atom and averaged over about 0.1 eV, is highest (1.50) at +1.10 eV. Within 1.5 eV of the Fermi level it is lowest (0.55) at +0.45 eV.", "The remaining notes are on the crystal's structure and ground state.", "Another structure of this formula, one from OQMD in space group P6_3/mmc, lies 12 meV per atom below the crystal.", "A non-collinear magnetic order, of which none was calculated, is likely to be lower.", "In its magnetic order, a distortion strains the crystal by up to 2.1% and shifts atoms by up to 0.02 Å, which is averaged out in the structure that is given."]}, "run_times": {"this_property": ["Our DFT code, r²SCAN single point with density of states (12 atoms, 320 k-points, 1,800-point k-mesh for the density of states, spin-polarised): 88 s on 16 vCPUs (AMD EPYC)."]}}